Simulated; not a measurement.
{"formula": "CaZn2As2", "space_group": "P-3m1", "property": "surface energy and band edges", "of": {"face": "(1 0 -1 2)", "termination": "As, with Zn at 0.29 Å beneath it as cut"}, "method": {"name": "r²SCAN on a slab, with HSE06 for the band edges that are marked so", "program": "dft", "known_error": "In our tests on ten faces, ionisation energies were on average 0.4 eV off in HSE06 and 0.8 in r²SCAN, and up to 1.1 and 1.7 too low (MgO), and seven faces' affinities 0.3 and 0.4 eV off on average, and up to 0.9 and 1.2; the surface energy is untested."}, "notes": ["The cut breaks 9.6 Zn–As (2.51 to 2.60 Å) and 4.8 Ca–As (3.00 Å) bonds per nm², besides 4.8 Zn–Zn (3.01 Å) contacts, for the two new faces together.", "The slab is bare and stoichiometric. A learned potential (PET-OMat) chose its cut and starting positions, from which r²SCAN relaxed it, with its middle held. A reconstruction may have been missed."], "structure": {"cell": {"a": 4.146, "c": 6.99}, "sites": [["Ca", "1a", 0, 0, 0], ["Zn", "2d", "1/3", "2/3", 0.3691], ["As", "2d", "1/3", "2/3", 0.7404]], "relaxed_in": "r²SCAN", "starting_structure": "a measured one from the Crystallography Open Database", "slab": {"atoms": 40, "thickness_A": 20.0, "surface_cell": {"a": 4.15, "b": 10.02, "gamma": 90.0}}}, "values": {"surface_energy_J_per_m2": 0.67, "ionisation_energy_eV": 4.47, "electron_affinity_eV": 3.59, "ionisation_energy_hse06_eV": 4.62, "electron_affinity_hse06_eV": 3.34, "gap_at_face_eV": 0.87, "tensile_surface_stress_averaged_over_directions_N_per_m": 0.2, "outer_atoms_move_out_from_slab_middle_A": {"As": 0.07}}, "ground_state": {"method": "r²SCAN", "program": "dft", "energy_above_hull_meV_per_atom": 0, "magnetic_order": "none"}, "notes_on_the_results": {"notes": ["Another cut of this face gives 0.73 J/m².", "The remaining notes are on the crystal's structure and ground state.", "At its size, the gap in r²SCAN is typically 20 to 40% too narrow, by our tests, and can be under half the real one."]}, "run_times": {"this_property": ["The learned potential PET-OMat, first guess at the structure, which DFT may not use (5 atoms): 7 s on 4 vCPUs (AMD EPYC).", "The learned potential PET-OMat, screening and relaxations of candidate slabs, 3 runs (at most 128 atoms): from 30 s (1 face) to 2.5 min (12 faces) on 16 vCPUs, summing to 3.7 min.", "r²SCAN relaxation in a fixed cell (10 atoms, 36 k-points, cell with vacuum, 3 steps): 9 s on 4 vCPUs (AMD EPYC).", "r²SCAN relaxation in a fixed cell, 7 runs (cell with vacuum): from 9 s (15 atoms, 36 k-points, 2 steps) to 86 s (80 atoms, 9 k-points, 4 steps) on 16 vCPUs (AMD EPYC), summing to 4.3 min.", "r²SCAN single point, 9 runs: from 6 s (5 atoms, 245 k-points) to 44 s (30 atoms, 8 k-points, cell with vacuum) on 4 vCPUs (AMD EPYC), summing to 2.5 min.", "r²SCAN single point, 7 runs (cell with vacuum): from 17 s (30 atoms, 21 k-points) to 56 s (80 atoms, 12 k-points) on 16 vCPUs (AMD EPYC), summing to 3.7 min.", "r²SCAN single point with band energies, 3 runs: from 7 s (5 atoms, 240 k-points, bands at 1 k-point) to 23 s (15 atoms, 49 k-points, bands at 16 k-points, cell with vacuum) on 4 vCPUs (AMD EPYC), summing to 38 s.", "r²SCAN single point with band energies, 3 runs (cell with vacuum): from 54 s (40 atoms, 21 k-points, bands at 21 k-points) to 2.0 min (80 atoms, 12 k-points, bands at 14 k-points) on 16 vCPUs (AMD EPYC), summing to 4.0 min.", "HSE06 single point with band energies (5 atoms, 196 k-points, bands at 1 k-point): 59 s on 16 vCPUs (Intel Xeon).", "HSE06 single point, 3 runs (cell with vacuum): from 32 s (10 atoms, 16 k-points) to 28 min (30 atoms, 8 k-points) on 16 vCPUs (AMD EPYC), summing to 38 min.", "HSE06 single point (60 atoms, 4 k-points, cell with vacuum): 2.2 h on 32 vCPUs (AMD EPYC).", "Together these used 86 vCPU-hours.", "These runs were for 4 cuts of its faces together."]}}